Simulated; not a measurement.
{"formula": "MgB4", "space_group": "Pnma", "property": "relaxed structure and ground state", "method": {"name": "r²SCAN+D4", "program": "dft", "in_general": "The crystal is relaxed with density functional theory in a plane-wave PAW code, using r²SCAN+D4, with spin. That is r²SCAN, a meta-GGA functional, with the D4 correction for dispersion forces. DFT starts from a learned potential's guess (PET-MAD or PET-OMat) where that lies near the starting structure, and from the starting structure too where the guess goes far. A few collinear magnetic orders are tried wherever a moment survives, and the relaxation keeps the starting symmetry unless such an order lowers it. All this is at 0 K, for perfectly ordered crystals, without zero-point energy, spin–orbit coupling or a Hubbard U. D4 adds an attraction between pairs of atoms, whose strength goes by their elements, their numbers of neighbours and their estimated charges, and a term for triples. For many elements the pairs' strength can change abruptly with the number of neighbours, which put steps of up to 40 meV per atom in the energies of their measured crystals as we scaled the cells. Such steps turned up with Be, Na, Mg, K, Ca, Cr, Mn, Fe, Co, Ni, Rb, Sr, Tc, Ru, Pd, In, Sn, Cs, Ba, Eu, Re, Os, Tl and Pb, though seldom with some of them. Smaller ones, of up to about 7 meV per atom, also turned up with some of the other elements, most often Mo and W."}, "notes": ["The dispersion term of r²SCAN+D4 can change abruptly with an atom's number of neighbours. As we scaled measured crystals' cells, this put steps of up to 29 meV per atom in the energies of some with Mg. We didn't check this crystal or its elements' references for such a step. One could make its cell and energy wrong."], "values": {"volume_Å3_per_atom": 8.8, "density_g_per_cm3": 2.55, "formation_energy_eV_per_atom": -0.18, "band_gap_eV": 0.45, "least_direct_gap_eV": 0.89, "magnetic_order": "none"}, "structure": {"cell": {"a": 5.457, "b": 4.368, "c": 7.385}, "sites": [["Mg", "4c", 0.0445, 0.25, 0.1389], ["B", "4c", 0.0523, 0.25, 0.6477], ["B", "4c", 0.2208, 0.25, 0.8477], ["B", "8d", 0.1335, 0.0581, 0.4373]], "relaxed_in": "r²SCAN+D4", "starting_structure": "a measured one from the Crystallography Open Database", "before_relaxation": {"space_group": "Pnma", "cell": {"a": 5.464, "b": 4.428, "c": 7.472}, "sites": [["Mg", "4c", 0.051, 0.25, 0.136], ["B", "4c", 0.059, 0.25, 0.646], ["B", "4c", 0.225, 0.25, 0.843], ["B", "8d", 0.13, 0.058, 0.434]]}}, "measured": ["Measured at an unlisted temperature: a = 5.464 Å, b = 4.428 Å and c = 7.472 Å (Comptes Rendus Hebdomadaires des Seances de l'Academie des Sciences, Serie C, Sciences Chimiques 275, 41, 1972; COD 1511477). The relaxed volume is 2.6% smaller. In the measured cell, the relaxed fractional coordinates put every atom within 0.05 Å of its measured place."], "notes_on_the_results": {"notes": ["Relaxed MgB₄: space group Pnma, 20 atoms in the primitive cell, 8.80 Å³ per atom, 2.55 g/cm³", "Neighbours: Mg has 11 B at 2.36 to 2.74 Å [2 more B at 2.96 Å]. B1 has 6 B at 1.74 to 1.82 Å and 2 Mg at 2.74 Å. B2 has 4 B (2 at 1.70, 1 at 1.74 and 1 at 1.81 Å) and 3 Mg (1 at 2.36 and 2 at 2.62 Å). B3 has 5 B at 1.68 to 1.82 Å and 3 Mg (1 at 2.41, 1 at 2.46 and 1 at 2.67 Å). The shortest Mg–Mg distance is 3.04 Å.", "Formation energy: −0.180 eV per atom, from hcp Mg (space group P6_3/mmc) and α-rhombohedral B (space group R-3m).", "Magnetism: no moments survive from a start with parallel spins.", "Band gap (r²SCAN+D4): 0.45 eV, indirect, from Γ to a point near k = (0.35, 0, 0.48). The least direct gap is 0.89 eV, at a point near k = (0, 0, 0.15). Here k is in the reciprocal axes of the conventional cell."]}, "run_times": {"this_calculation": ["r²SCAN+D4 single point, 2 runs (20 atoms): 8 s (224 k-points) and 10 s (48 k-points, spin-polarised) on 4 vCPUs (AMD EPYC).", "r²SCAN+D4 relaxation (20 atoms, 96 k-points, 9 steps): 10 s on 16 vCPUs (AMD EPYC).", "r²SCAN+D4 single point with band energies (20 atoms, 120 k-points, bands at 151 k-points): 9 s on 16 vCPUs (AMD EPYC).", "r²SCAN+D4 single point with band energies (20 atoms, 120 k-points, bands at 21 k-points): 6 s on 4 vCPUs (AMD EPYC).", "Together these used 6.7 vCPU-minutes."]}}